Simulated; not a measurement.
{"formula": "K2B2Se3O10", "space_group": "Pnma", "property": "refractive index and optical absorption", "method": {"name": "r²SCAN by independent particles, moved to HSE06's gap, without excitons, local fields, phonons or spin–orbit coupling", "program": "dft", "known_error": "In our tests on 54 crystals with direct gaps over 1.2 eV, it missed the refractive index measured below the gap by 3% on average, while Abbe numbers were about a quarter too high, and absorption near the edge was often only half the measured."}, "notes": ["Coordinates of k are in the reciprocal axes of the conventional cell.", "The remaining notes are on the crystal's structure and ground state.", "The gap in r²SCAN is typically 20 to 30% too narrow, by our tests."], "values": {"refractive_index_at_long_wavelengths": 1.67, "electronic_permittivity": 2.8, "refractive_index_at_589_nm": 1.7, "refractive_index_at_589_nm_by_polarisation": {"along a": 1.71, "along b": 1.66, "along c": 1.72}, "birefringence_at_long_wavelengths": 0.054, "birefringence_at_589_nm": 0.06, "abbe_number": 42, "onset_of_direct_absorption_at_1_per_μm_eV": 5.68, "onset_above_band_gap_eV": 0.03, "onset_of_direct_absorption_at_10_per_μm_eV": 6.11, "direct_absorption_at_589_nm_per_μm": 0, "efficiency_of_an_ideal_solar_cell_0.5_μm_thick_by_direct_absorption_percent": 0.0}, "structure": {"cell": {"a": 14.445, "b": 15.657, "c": 4.702}, "sites": [["K", "8d", 0.1365, 0.0514, 0.2384], ["B", "8d", 0.012, 0.6678, 0.2759], ["Se", "4c", 0.1637, 0.25, 0.7467], ["Se", "8d", 0.1153, 0.6385, 0.7767], ["O", "4c", 0.1821, 0.25, 0.4031], ["O", "4c", 0.4469, 0.25, 0.7527], ["O", "8d", 0.0155, 0.6293, 0.5657], ["O", "8d", 0.0609, 0.6047, 0.0898], ["O", "8d", 0.0879, 0.164, 0.8064], ["O", "8d", 0.1748, 0.5518, 0.7061]], "relaxed_in": "r²SCAN", "starting_structure": "a calculated one from the Materials Project"}, "ground_state": {"method": "r²SCAN", "program": "dft", "energy_above_hull_meV_per_atom": 0, "magnetic_order": "none"}, "notes_on_the_results": {"notes": ["Every transition is moved up by 1.02 eV, which makes the least direct gap 5.65 eV, as in HSE06. That is also its band gap.", "The transition across r²SCAN's least direct gap, at the zone-boundary point k = (0, 0, 0.5), is weak: its Kane energy 2|p|²/m is 0.14 eV, as a mean over polarisations (0.02 along a, 0.04 along b and 0.37 along c). Several states lie at each end, and the Kane energy is summed over those at one end. The first transition at that point whose mean Kane energy is 1 eV or more lies 0.10 eV higher.", "Some polarisation reaches 1 per μm at 5.66 eV, and at 5.74 eV all of them do, a spread of 0.08 eV. By axis, it is first reached at 5.71 eV along a, 5.74 eV along b and 5.66 eV along c.", "Up to 13 eV, the mean ε₂, smoothed by 0.1 eV, has 7 peaks, of which the lowest in energy and the most prominent are 2.5 at 6.7 eV, 3.3 at 7.7 eV, 2.6 at 8.7 eV and 2.1 at 10.6 eV.", "The onsets share the error of HSE06's gap. In our tests on crystals other than halides to which it gave 4 to 6 eV, HSE06 missed 14 measured band gaps by 0.4 eV on average, nearly always too narrow, and 28 edges of absorption by as much, either way."]}, "run_times": {"this_property": ["HSE06 single point with band energies (68 atoms, 6 k-points, bands at 6 k-points): 80 s on 32 vCPUs (Intel Xeon).", "r²SCAN single point with independent-particle optics (68 atoms, 20 k-points, 10-point k-mesh for the optics, 482 bands, k·p interpolation between the k-points): 1.9 min on 16 vCPUs (Intel Xeon).", "r²SCAN single point with independent-particle optics (68 atoms, 20 k-points, 1 k-point for the optics, 134 empty bands): 95 s on 16 vCPUs (Intel Xeon).", "Together these used 98 vCPU-minutes."]}}